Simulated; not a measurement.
{"material": "amorphous SiO₂/largely crystalline HfO₂ with an oxide layer of 50% Ga and 50% Ta", "family": "dipole layers between amorphous silica and largely crystalline hafnia", "design": {"dopant": "Ta", "codopant": "Ga", "share": 50}, "added_cations_1e14_per_cm2": {"Ga": 3.63, "Ta": 3.63}, "method": "Learned potentials made this structure. NEP89 quenched the two films, and PET-MAD relaxed them, and then, with every mass set to 25 u, melted the middle of the stack at 5000 K, held it at 3200 K for 4.5 ps, cooled it to 1400 K in 9 ps and then to 100 K, and relaxed it. r²SCAN at 500 eV (PAW, Γ point, dipole correction) then relaxed it for up to 12 steps, towards 0.12 eV/Å. Atoms tagged 0 stayed where the potentials put them, and those tagged 2 moved as one body. The undoped stacks' and crystalline oxides' values were calculated beforehand in the DFT code, with the same PAW files. A threshold shift is the vacuum step of a blank, which is the same stack with a layer of HfO₂, less this stack's.", "check_against_measurements": "This method missed its check: for six elements, differences between mean shifts were 0.32 V off, where 0.25 was allowed and predicting no change gives 0.44. That supports a large change's direction, and not its size. The other quantities are unchecked. No measured shift was compared for Ga.", "limits": "There is no silicon channel, gate metal or fixed charge, and the layer was put at the interface by hand. The potentials have no explicit long-range electrostatics. PET-MAD's energies favour large dipoles more than r²SCAN's do, so it probably exaggerates differences between layers. The slab's free faces can set its gap. The melt's height is fixed by an assumed volume for each oxide, which the added thickness mostly repeats.", "note": "This is one small glass. Its step scatters from glass to glass by 0.6 to 1.2 V, depending on the layer, so only the mean of many is a prediction. A state's shares are as the DFT code divides it among the atoms, and another division would give other shares.", "zero_of_the_shifts": "The blank only adds HfO₂ to HfO₂, which should shift nothing, yet its vacuum step lies 0.26 ± 0.05 V from that of the stack with no layer, for an unknown cause. So the zero of these shifts is unsure by about that much, and those from the blank were mostly more negative than the measured ones.", "threshold_shift_of_all_cells_V": {"mean": 0.022, "standard_error": 0.058, "cells": 127, "mean_from_the_stack_with_no_layer": 0.29}, "r2SCAN": {"vacuum_step_hafnia_less_silica_eV": -1.948, "slab_gap_eV": 4.07, "highest_filled_state_shares": {"Si": 0.0, "O": 0.95, "Hf": 0.04, "Ga": 0.0, "Ta": 0.0}, "lowest_empty_state_shares": {"Si": 0.01, "O": 0.39, "Hf": 0.04, "Ga": 0.12, "Ta": 0.44}, "threshold_shift_V": 0.255, "largest_force_left_eV_per_angstrom": 0.118, "dopants": {"Ga": {"effective_coordination_number": 4.12, "oxygen_bond_angstrom": 1.867, "share_of_its_oxygens_on_Si": 0.44, "share_of_its_oxygens_on_Hf": 0.44}, "Ta": {"effective_coordination_number": 4.99, "oxygen_bond_angstrom": 1.933, "share_of_its_oxygens_on_Si": 0.37, "share_of_its_oxygens_on_Hf": 0.42}}, "Si_O_Si_bridges": 38, "oxygens_on_one_Si": 20, "O_O_bonds": 0}, "structure_from_the_learned_potentials": {"cell_angstrom": [10.5, 10.5, 29.0], "elements": "Si O O O O O Si O O O O O Si Si O Si O O O Si O O O Si O Si Si Si O O Si Si O Si Si Si O O O Si Si O Si O O Si O O O O O Si O Si O O O O Si O Si O Si O O O O O O O O O O O O O O O Hf Hf O O O O O Hf Hf Hf Hf O O O O O O O Hf O Hf Hf O Hf O Hf Hf O O O O O Hf O O O O O O Hf O O O Hf O O Hf Hf O Hf O O Hf O Hf Hf O Hf O O O O O O Hf Hf O Ga O O O O O Ta O O Ta Ta O O Ga O O Ga O Ga O O O Ta", "tags": "110111110011111110000100100001110110001000001000001010101010001011100111111222121221212111212211212222212221112112122112121111122212212211122211111111111111111111111111", "positions_angstrom": [[10.129, 2.58, 11.349], [0.232, 9.501, 13.153], [5.498, 1.942, 7.638], [4.943, 9.133, 11.395], [8.529, 2.798, 11.326], [3.533, 7.713, 9.84], [2.437, 6.668, 9.293], [9.654, 0.848, 14.796], [8.62, 5.064, 6.539], [3.021, 6.167, 7.845], [3.169, 3.284, 11.455], [7.375, 4.998, 11.773], [5.046, 7.982, 10.282], [7.168, 3.401, 11.96], [3.986, 6.673, 15.191], [2.574, 1.869, 18.639], [5.747, 6.58, 10.672], [2.45, 4.68, 5.636], [6.457, 4.384, 7.867], [3.416, 8.642, 6.1], [3.221, 0.674, 7.278], [7.997, 5.861, 9.224], [1.993, 8.897, 6.896], [6.089, 3.212, 6.816], [8.507, 0.236, 18.598], [8.752, 9.887, 7.161], [2.376, 6.126, 6.33], [6.188, 8.374, 7.65], [5.011, 3.895, 5.813], [3.98, 1.548, 9.756], [2.082, 4.474, 11.644], [4.352, 2.238, 11.188], [9.232, 0.253, 5.861], [7.361, 6.226, 10.696], [9.733, 0.321, 13.275], [0.744, 7.982, 7.422], [3.233, 3.182, 7.631], [9.786, 8.64, 7.333], [1.069, 7.495, 8.952], [7.53, 5.58, 7.654], [8.826, 3.444, 6.44], [0.48, 1.343, 7.479], [0.002, 1.269, 5.919], [3.533, 9.895, 5.069], [2.207, 5.506, 10.384], [3.462, 3.5, 6.032], [7.404, 2.807, 5.968], [4.726, 8.61, 7.033], [8.807, 0.345, 8.48], [3.287, 2.171, 5.125], [6.146, 8.668, 13.573], [3.953, 1.818, 8.18], [10.475, 1.496, 12.473], [2.821, 0.724, 5.672], [2.412, 5.13, 13.056], [9.991, 2.781, 5.512], [5.83, 2.908, 11.16], [9.069, 2.975, 7.982], [3.939, 7.762, 16.413], [6.768, 6.92, 7.232], [9.789, 1.638, 8.539], [0.836, 6.633, 6.492], [0.954, 5.621, 17.401], [7.237, 9.408, 6.987], [6.872, 1.498, 16.065], [10.497, 1.903, 9.936], [0.556, 3.882, 11.587], [3.229, 7.18, 5.418], [1.272, 0.677, 5.158], [8.123, 7.518, 11.276], [7.022, 2.878, 13.505], [6.052, 8.646, 9.207], [3.626, 8.811, 20.155], [8.928, 7.414, 18.206], [3.641, 1.846, 20.322], [10.089, 5.411, 23.882], [2.032, 5.417, 23.921], [7.6, 3.669, 22.113], [10.183, 0.212, 19.771], [0.884, 0.162, 23.502], [4.74, 0.13, 14.994], [10.126, 3.661, 21.924], [2.033, 8.911, 23.921], [1.817, 0.464, 14.894], [4.834, 5.423, 23.863], [4.754, 3.664, 19.775], [3.464, 8.916, 22.386], [7.622, 5.477, 18.123], [9.174, 7.585, 16.015], [6.114, 2.02, 19.37], [4.835, 1.922, 23.864], [0.949, 8.945, 20.09], [10.126, 7.163, 21.925], [4.875, 7.168, 21.904], [1.143, 7.078, 18.283], [1.111, 1.915, 19.472], [8.717, 5.419, 22.409], [1.09, 7.135, 14.515], [8.716, 1.919, 22.408], [0.884, 7.164, 23.503], [7.602, 7.171, 22.113], [6.125, 0.171, 23.496], [4.834, 8.92, 23.86], [2.272, 8.89, 18.564], [0.886, 3.663, 23.503], [2.346, 0.163, 22.103], [4.874, 3.666, 21.908], [0.033, 9.179, 15.84], [9.683, 1.925, 17.151], [9.198, 5.514, 20.214], [6.126, 3.67, 23.496], [6.747, 3.853, 16.911], [6.125, 9.025, 20.146], [7.274, 5.421, 23.926], [5.957, 10.296, 17.958], [2.348, 3.666, 22.106], [10.089, 8.919, 23.88], [7.65, 1.995, 17.928], [3.511, 3.163, 18.307], [2.036, 1.912, 23.921], [8.274, 7.428, 14.19], [6.126, 7.171, 23.493], [3.768, 5.462, 20.283], [3.104, 8.956, 13.439], [4.963, 7.118, 19.775], [7.487, 8.952, 18.632], [6.168, 5.031, 19.435], [3.465, 1.916, 22.389], [7.276, 1.922, 23.931], [7.598, 0.172, 22.114], [10.137, 3.596, 19.8], [7.274, 8.922, 23.927], [3.464, 5.418, 22.388], [4.993, 0.215, 19.73], [2.346, 7.166, 22.101], [8.716, 8.922, 22.407], [9.129, 1.894, 20.348], [4.326, 2.787, 15.219], [0.66, 10.184, 17.989], [4.873, 0.169, 21.907], [10.094, 1.913, 23.877], [10.124, 0.159, 21.922], [10.192, 7.316, 19.813], [6.283, 6.915, 14.838], [2.003, 1.738, 16.957], [3.306, 1.323, 15.586], [5.922, 5.006, 14.51], [5.416, 8.339, 16.11], [10.056, 5.83, 16.601], [3.815, 7.419, 18.011], [7.82, 9.109, 16.471], [1.439, 8.945, 14.48], [3.259, 0.299, 18.506], [2.106, 5.203, 16.38], [6.122, 3.254, 15.181], [0.301, 0.73, 16.358], [6.456, 7.188, 18.466], [8.318, 10.291, 12.718], [7.931, 8.534, 12.728], [0.861, 4.591, 18.634], [2.662, 8.767, 16.31], [6.261, 10.16, 16.117], [7.473, 6.33, 16.279], [2.379, 5.781, 14.698], [4.362, 1.09, 12.36], [8.567, 3.704, 18.576], [8.929, 8.897, 20.265], [4.662, 9.86, 13.108]]}, "structure_after_r2SCAN": {"cell_angstrom": [10.5, 10.5, 29.0], "elements": "Si O O O O O Si O O O O O Si Si O Si O O O Si O O O Si O Si Si Si O O Si Si O Si Si Si O O O Si Si O Si O O Si O O O O O Si O Si O O O O Si O Si O Si O O O O O O O O O O O O O O O Hf Hf O O O O O Hf Hf Hf Hf O O O O O O O Hf O Hf Hf O Hf O Hf Hf O O O O O Hf O O O O O O Hf O O O Hf O O Hf Hf O Hf O O Hf O Hf Hf O Hf O O O O O O Hf Hf O Ga O O O O O Ta O O Ta Ta O O Ga O O Ga O Ga O O O Ta", "tags": "110111110011111110000100100001110110001000001000001010101010001011100111111222121221212111212211212222212221112112122112121111122212212211122211111111111111111111111111", "positions_angstrom": [[10.178, 2.612, 11.355], [0.274, 9.54, 13.165], [5.498, 1.942, 7.638], [4.971, 9.188, 11.392], [8.584, 2.852, 11.381], [3.551, 7.766, 9.814], [2.458, 6.702, 9.293], [9.671, 0.865, 14.797], [8.62, 5.064, 6.539], [3.021, 6.167, 7.845], [3.254, 3.356, 11.386], [7.378, 5.032, 11.783], [5.056, 8.023, 10.285], [7.199, 3.434, 11.967], [4.056, 6.752, 15.236], [2.581, 1.998, 18.623], [5.747, 6.62, 10.696], [2.45, 4.68, 5.636], [6.457, 4.384, 7.867], [3.416, 8.642, 6.1], [3.221, 0.674, 7.278], [7.986, 5.871, 9.231], [1.993, 8.897, 6.896], [6.089, 3.212, 6.816], [8.495, 0.392, 18.677], [8.752, 9.887, 7.161], [2.376, 6.126, 6.33], [6.188, 8.374, 7.65], [5.011, 3.895, 5.813], [4.011, 1.545, 9.755], [2.145, 4.507, 11.654], [4.409, 2.279, 11.155], [9.232, 0.253, 5.861], [7.362, 6.254, 10.702], [9.777, 0.356, 13.268], [0.744, 7.982, 7.422], [3.233, 3.182, 7.631], [9.786, 8.64, 7.333], [1.077, 7.505, 8.953], [7.53, 5.58, 7.654], [8.826, 3.444, 6.44], [0.48, 1.343, 7.479], [0.002, 1.269, 5.919], [3.533, 9.895, 5.069], [2.246, 5.588, 10.437], [3.462, 3.5, 6.032], [7.404, 2.807, 5.968], [4.726, 8.61, 7.033], [8.807, 0.345, 8.48], [3.287, 2.171, 5.125], [6.195, 8.741, 13.564], [3.953, 1.818, 8.18], [10.532, 1.534, 12.485], [2.821, 0.724, 5.672], [2.488, 5.063, 13.113], [9.991, 2.781, 5.512], [5.901, 2.915, 11.122], [9.069, 2.975, 7.982], [3.99, 7.868, 16.436], [6.768, 6.92, 7.232], [9.789, 1.638, 8.539], [0.836, 6.633, 6.492], [1.002, 5.774, 17.42], [7.237, 9.408, 6.987], [6.89, 1.601, 16.132], [10.49, 1.912, 9.939], [0.63, 3.897, 11.573], [3.229, 7.18, 5.418], [1.272, 0.677, 5.158], [8.131, 7.538, 11.293], [7.012, 2.926, 13.516], [6.072, 8.659, 9.207], [3.676, 8.948, 20.189], [8.964, 7.539, 18.257], [3.7, 1.984, 20.376], [10.164, 5.557, 23.932], [2.106, 5.563, 23.971], [7.675, 3.815, 22.163], [10.209, 0.354, 19.802], [0.958, 0.307, 23.552], [4.787, 0.229, 14.995], [10.201, 3.806, 21.974], [2.108, 9.056, 23.971], [1.844, 0.558, 14.9], [4.908, 5.569, 23.913], [4.776, 3.784, 19.811], [3.539, 9.062, 22.436], [7.633, 5.599, 18.144], [9.167, 7.737, 16.071], [6.142, 2.144, 19.366], [4.91, 2.068, 23.914], [1.002, 9.088, 20.12], [10.2, 7.309, 21.975], [4.949, 7.314, 21.954], [1.191, 7.215, 18.322], [1.145, 2.046, 19.482], [8.792, 5.564, 22.459], [1.267, 7.2, 14.424], [8.791, 2.065, 22.459], [0.959, 7.309, 23.553], [7.677, 7.316, 22.163], [6.2, 0.317, 23.546], [4.908, 9.066, 23.91], [2.309, 9.027, 18.595], [0.96, 3.808, 23.554], [2.42, 0.309, 22.153], [4.948, 3.812, 21.958], [0.103, 9.237, 15.856], [9.716, 2.016, 17.138], [9.265, 5.65, 20.287], [6.201, 3.816, 23.546], [6.818, 3.978, 16.915], [6.179, 9.179, 20.226], [7.348, 5.566, 23.976], [5.909, 10.337, 18.006], [2.423, 3.812, 22.156], [10.164, 9.065, 23.931], [7.716, 2.162, 17.956], [3.525, 3.293, 18.344], [2.11, 2.058, 23.971], [8.315, 7.547, 14.234], [6.201, 7.316, 23.543], [3.817, 5.604, 20.331], [3.164, 9.076, 13.443], [4.989, 7.263, 19.824], [7.517, 9.081, 18.704], [6.2, 5.116, 19.442], [3.54, 2.061, 22.439], [7.351, 2.068, 23.981], [7.673, 0.318, 22.164], [10.188, 3.754, 19.846], [7.348, 9.068, 23.977], [3.539, 5.564, 22.439], [5.023, 0.35, 19.77], [2.42, 7.312, 22.152], [8.791, 9.067, 22.457], [9.19, 2.05, 20.391], [4.354, 2.893, 15.275], [0.658, 10.296, 18.009], [4.948, 0.315, 21.958], [10.168, 2.058, 23.927], [10.199, 0.305, 21.972], [10.241, 7.453, 19.85], [6.315, 7.001, 14.85], [2.033, 1.838, 16.954], [3.341, 1.411, 15.569], [5.972, 5.088, 14.531], [5.464, 8.448, 16.112], [10.128, 6.01, 16.591], [3.866, 7.564, 18.041], [7.856, 9.263, 16.548], [1.505, 9.006, 14.477], [3.268, 0.439, 18.555], [2.172, 5.342, 16.425], [6.155, 3.342, 15.204], [0.332, 0.809, 16.353], [6.499, 7.314, 18.549], [8.37, 10.342, 12.674], [7.972, 8.587, 12.724], [0.883, 4.742, 18.652], [2.711, 8.87, 16.314], [6.269, 10.273, 16.178], [7.475, 6.47, 16.32], [2.479, 5.819, 14.714], [4.396, 1.172, 12.364], [8.641, 3.86, 18.593], [8.988, 9.036, 20.309], [4.73, 9.947, 13.093]]}, "run_times": ["melt and quench of 2 cells with the learned potential PET-MAD, 64 runs (168 atoms): 1,980 to 5,431 s each on 4 vCPUs (AMD EPYC, Intel Xeon).", "r²SCAN relaxation, 128 runs (168 atoms): 87 to 1,129 s each on 16 vCPUs (AMD EPYC, Intel Xeon).", "HSE06 single point, 4 runs (168 atoms): 411 to 964 s each on 16 vCPUs (AMD EPYC, Intel Xeon)."]}